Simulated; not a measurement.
{"reaction": "Ir(acac)(cod) → Ir(cod) + acac", "what": "Loss of acac from (acetylacetonato)(1,5-cyclooctadiene)iridium as a radical, in the gas", "ligands": {"acac": "acetylacetonato", "cod": "1,5-cyclooctadiene"}, "about": "Each species is calculated as one uncharged molecule in vacuum, in its lowest form found, whatever its form in a real solid, liquid or vapour. Molecules are chosen to fill series, and some have never been made.", "series": ["Loss of acac from M(acac)(cod) as a radical, in the gas", "Loss of X from Ir(cod)X as a radical, in the gas", "Loss of acac from Ir(acac)Z (Z neutral) as a radical, in the gas"], "method": {"program": "The DFT code, in Gaussian basis sets, with all electrons and scalar relativity (X2C).", "structures": "Shapes, conformers and spins were searched with the learned potential OrbMol-v2. The lowest few of each spin were then relaxed in PBE0-D3(BJ), which also gave the harmonic vibrations. That used x2c-TZVPPall on C and H, and the energies' basis on other atoms.", "energies": "Single points on those structures, each with a search for lower electronic states, in x2c-TZVPPall (quadruple zeta from K on) with added diffuse functions, and with no counterpoise correction. Open shells are unrestricted, and so is a singlet where that lowers it. Each species has the spin that is lowest in ωB97M-V, which is the main method. ωB97M(2) is a double hybrid. Its second-order term can fail badly for a partly filled d shell, above all in the first row.", "CCSD(T)": "On restricted Hartree–Fock orbitals, in x2c-TZVPPall, plus MP2's change on going to x2c-QZVPPall with added diffuse functions. Hf to Hg instead have cc-pwCVTZ-PP and cc-pwCVQZ-PP, with core potentials. The valence is correlated, with any shells just under it, and the rest is frozen. It isn't extrapolated to a complete basis.", "thermal_terms": "An ideal gas at 1 bar, of rigid rotors with PBE0-D3(BJ)'s unscaled harmonic vibrations. The entropy of modes under about 100 cm⁻¹ is damped by Grimme's formula. Only one conformer counts, so entropies and free energies of floppy molecules are rough. All the methods share these terms, and the spin–orbit shift.", "charges_and_bond_orders": "Intrinsic charges and spin populations come from the DFT code's own form of intrinsic atomic orbitals, and bond orders are Wiberg–Mayer indices in similar orbitals.", "spin_orbit_coupling": "Its shift is that of self-consistent two-component PBE0, in a triple-zeta basis with spin–orbit core potentials on heavy atoms. A light degenerate radical has its first-order lowering instead, and a free F, Cl or Br atom has its hydride's shift plus that lowering (an atom's from the DFT code's built-in PBE atom)."}, "check_against_measurements": "This reaction counts as unchecked, as the check had too few cases like it. On 30 measured transition metals' bond enthalpies (nearly all to F, Cl or methyl, and none of them to Zr or Hf), ωB97M-V is off by a mean of 18 kJ/mol (4.8%), and passes the marks that were set beforehand.", "check_of_the_search": "Of 139 random reactions that were searched again, with 2.5 times the effort and other random starts, 0 of 263 species and 2 of 32 saddles came out over 4 kJ/mol lower. The largest fall in a barrier was 41 kJ/mol (13%). The reaction enthalpies moved by a mean of 0.1 kJ/mol (0.04%). That leaves out 1 whose repeat hadn't ended.", "products_less_reactants": {"enthalpy_at_298_K_kJ_per_mol": {"ωB97M-V": 491.7, "PBE0-D3(BJ)": 482.2, "r²SCAN-D4": 491.1, "ωB97M(2)": 514.7, "CCSD(T)": 496.0}, "agreement": "The 5 values agree on its sign. They span 33 kJ/mol, or 7% of ωB97M-V's.", "its_parts_kJ_per_mol": {"ωB97M-V electronic energy": 514.2, "spin–orbit shift": -5.1, "PBE0-D3(BJ) zero-point energy": -20.0, "heating to 298 K": 2.7}, "PBE0-D3(BJ)_entropy_at_298_K_J_per_mol_K": 229, "ωB97M-V_Gibbs_energy_at_1_bar_kJ_per_mol": {"298 K": 423, "500 K": 375, "700 K": 327}, "D3(BJ)_dispersion's_part_of_PBE0's_value_kJ_per_mol": 18.9}, "the_broken_bond_in_PBE0-D3(BJ)": {"ligand": "acac", "binds": "by 2 of its 2 possible donor atoms", "distances_Å": {"Ir–O": [2.039, 2.039]}, "sum_of_those_bonds'_orders": 0.74, "ligand's_intrinsic_charge_e": -0.48, "ligand's_Bader_charge_e": -0.61, "electronic_energy_to_part_the_unrelaxed_fragments_kJ_per_mol": 577, "their_relaxation_afterwards_kJ_per_mol": {"the rest": -11, "the ligand": -61}}, "ceilings_on_the_rate": {"method": "A rough ceiling, as no path was searched: the equilibrium constant, times the rate at which the two products would rejoin if every collision of hard spheres 5 Å across did so, and at most kT/h. A barrier to rejoining, a change of spin or the need to line up makes the real rate lower, perhaps by powers of ten. It's the forward rate alone, in the high-pressure limit, so a small molecule at a reactor's pressure can be far slower, and a surface far faster. The rates aren't checked against measurements, and an error of 10 kJ/mol changes one 8-fold at 300 °C. The methods share their entropies, whose error can be tenfold too, and isn't in the spread.", "200 °C": {"log10_of_the_rate_per_s": {"ωB97M-V": -32.5, "PBE0-D3(BJ)": -31.4, "r²SCAN-D4": -32.4, "ωB97M(2)": -35.0, "CCSD(T)": -32.9}, "spread_across_methods_in_powers_of_ten": 3.6, "in_ωB97M-V": {"set_by": "the products' parting", "ΔH_kJ_per_mol": 491, "log10_of_the_prefactor_of_exp(−ΔH/RT)_per_s": 21.8}}, "300 °C": {"log10_of_the_rate_per_s": {"ωB97M-V": -23.0, "PBE0-D3(BJ)": -22.1, "r²SCAN-D4": -22.9, "ωB97M(2)": -25.1, "CCSD(T)": -23.4}, "spread_across_methods_in_powers_of_ten": 3.0, "in_ωB97M-V": {"set_by": "the products' parting", "ΔH_kJ_per_mol": 491, "log10_of_the_prefactor_of_exp(−ΔH/RT)_per_s": 21.8}}, "400 °C": {"log10_of_the_rate_per_s": {"ωB97M-V": -16.3, "PBE0-D3(BJ)": -15.6, "r²SCAN-D4": -16.3, "ωB97M(2)": -18.1, "CCSD(T)": -16.6}, "spread_across_methods_in_powers_of_ten": 2.5, "in_ωB97M-V": {"set_by": "the products' parting", "ΔH_kJ_per_mol": 490, "log10_of_the_prefactor_of_exp(−ΔH/RT)_per_s": 21.7}}}, "species": [{"species": "Ir(acac)(cod)", "name": "(acetylacetonato)(1,5-cyclooctadiene)iridium", "formula": "C13H19IrO2", "spin": "singlet", "spins_tried": ["singlet", "triplet"], "starts_relaxed": {"by the learned potential": 54, "by DFT, until clearly higher": 2}, "in_PBE0-D3(BJ)": {"bonds_to_the_centre": [{"ligand": "acac", "count": 1, "binds": "by 2 of its 2 possible donor atoms", "distances_Å": {"Ir–O": [2.039, 2.039]}, "sum_of_those_bonds'_orders": 0.74, "ligand's_intrinsic_charge_e": -0.48}, {"ligand": "cod", "count": 1, "binds": "by 4 of its 4 possible donor atoms", "distances_Å": {"Ir–C": [2.08, 2.08, 2.092, 2.093]}, "sum_of_those_bonds'_orders": 2.37, "ligand's_intrinsic_charge_e": -0.25}], "angles_degrees": {"O–Ir–O": [91], "O–Ir–cod": [135]}, "centre's_charge_e": {"intrinsic": 0.73, "Bader": 0.78}, "dipole_moment_D": 1.96, "highest_filled_level_eV": -5.6, "orbital_gap_eV": 4.29, "zero_point_energy_kJ_per_mol": 780.5, "entropy_at_298_K_J_per_mol_K": 527, "strongest_harmonic_infrared_bands_[cm⁻¹,km/mol]": [[1445, 123], [1581, 378], [1634, 573], [3020, 101], [3065, 106]], "atoms_Å": "Ir 0.000 0.000 0.000; C -3.052 0.036 3.045; C -2.430 0.123 1.685; O -1.172 -0.050 1.668; C -3.242 0.379 0.579; C -2.821 0.489 -0.748; C -3.833 0.770 -1.816; O -1.629 0.373 -1.168; H -2.601 0.791 3.693; H -4.130 0.179 3.020; H -2.824 -0.938 3.481; H -4.298 0.504 0.767; H -4.841 0.869 -1.419; H -3.556 1.688 -2.338; H -3.810 -0.037 -2.551; C 2.865 0.934 0.388; C 2.373 1.552 -0.924; C 1.197 0.804 -1.499; C 1.129 -0.600 -1.656; C 2.273 -1.532 -1.305; C 2.135 -2.077 0.119; C 1.426 -1.109 1.032; C 1.731 0.268 1.145; H 3.658 0.207 0.200; H 3.311 1.709 1.013; H 3.188 1.619 -1.655; H 2.046 2.578 -0.735; H 0.569 1.396 -2.163; H 0.450 -0.967 -2.421; H 2.294 -2.362 -2.014; H 3.224 -1.010 -1.429; H 3.114 -2.354 0.530; H 1.543 -2.995 0.095; H 0.946 -1.571 1.893; H 1.454 0.747 2.081"}}, {"species": "Ir(cod)", "name": "(1,5-cyclooctadiene)iridium", "formula": "C8H12Ir", "spin": "doublet", "⟨S²⟩_in_ωB97M-V": 0.758, "spins_tried": ["doublet", "quartet"], "starts_relaxed": {"by the learned potential": 46, "by DFT, until clearly higher": 2}, "in_PBE0-D3(BJ)": {"bonds_to_the_centre": [{"ligand": "cod", "count": 1, "binds": "by 4 of its 4 possible donor atoms", "distances_Å": {"Ir–C": [2.071, 2.071, 2.076, 2.076]}, "sum_of_those_bonds'_orders": 2.64, "ligand's_intrinsic_charge_e": -0.36}], "centre's_charge_e": {"intrinsic": 0.36, "Bader": 0.21}, "centre's_intrinsic_spin_population": 0.77, "dipole_moment_D": 0.17, "highest_filled_level_eV": -4.31, "orbital_gap_eV": 2.79, "zero_point_energy_kJ_per_mol": 474.8, "entropy_at_298_K_J_per_mol_K": 383, "strongest_harmonic_infrared_bands_[cm⁻¹,km/mol]": [[387, 34], [3019, 80], [3063, 71], [3108, 66], [3117, 54]], "atoms_Å": "Ir 0.000 0.000 0.000; C 2.768 0.505 0.814; C 1.932 1.067 1.983; C 0.456 0.720 1.887; C -0.498 1.578 1.253; C -0.142 2.872 0.560; C 1.035 2.747 -0.432; C 1.162 1.361 -1.040; C 1.993 0.344 -0.472; H 3.146 -0.483 1.089; H 3.653 1.137 0.660; H 2.336 0.684 2.922; H 2.038 2.153 2.032; H 0.074 0.077 2.680; H -1.521 1.530 1.624; H 0.078 3.660 1.291; H -1.031 3.201 0.017; H 1.973 3.004 0.065; H 0.905 3.484 -1.226; H 1.001 1.306 -2.117; H 2.407 -0.391 -1.161"}}, {"species": "acac", "name": "the neutral radical of the acetylacetonato ligand", "formula": "C5H7O2", "smiles": "CC(=O)C=C(C)[O]", "spin": "doublet", "⟨S²⟩_in_ωB97M-V": 0.77}], "run_times": ["search over shapes, conformers and spins, with the learned potential OrbMol-v2, 3 runs (14 to 35 atoms): 49 to 649 s each on 4 vCPUs (AMD EPYC).", "PBE0-D3(BJ) relaxations and vibrations, in the DFT code (35 atoms): 521 s on 16 vCPUs (AMD EPYC).", "single points in four functionals, with PBE0's charges and bond orders, in the DFT code (35 atoms): 278 s on 16 vCPUs (AMD EPYC).", "PBE0-D3(BJ) relaxations and vibrations, in the DFT code (21 atoms): 680 s on 8 vCPUs (AMD EPYC).", "single points in four functionals, with PBE0's charges and bond orders, in the DFT code (21 atoms): 420 s on 8 vCPUs (AMD EPYC).", "PBE0-D3(BJ) relaxations and vibrations, in the DFT code (14 atoms): 62 s on 4 vCPUs (AMD EPYC).", "single points in four functionals, with PBE0's charges and bond orders, in the DFT code (14 atoms): 60 s on 4 vCPUs (AMD EPYC).", "PBE0 single points without and with spin–orbit coupling, in the DFT code (35 atoms): 32 s on 16 vCPUs (AMD EPYC).", "CCSD(T) in a triple-zeta basis, and MP2 in a quadruple-zeta one, in the DFT code, 2 runs (21 to 35 atoms): 105 to 134 s each on one H200.", "PBE0 single points without and with spin–orbit coupling, in the DFT code (21 atoms): 120 s on 8 vCPUs (AMD EPYC).", "PBE0 single points without and with spin–orbit coupling, in the DFT code (14 atoms): 97 s on 4 vCPUs (AMD EPYC).", "CCSD(T) in a triple-zeta basis, and MP2 in a quadruple-zeta one, in the DFT code (14 atoms): 330 s on 16 vCPUs (AMD EPYC).", "PBE0-D3(BJ) single points of the two unrelaxed fragments, in the DFT code (21 atoms): 23 s on 16 vCPUs (AMD EPYC)."]}